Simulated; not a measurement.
{"formula": "Ca2PdZn4Ge3", "space_group": "P-4m2", "property": "optical response and colour of a metal", "method": {"name": "r²SCAN", "program": "dft", "known_error": "In our tests on 21 metals, its reflectance near 633 nm missed the measured one by 4 percentage points in the median, but by 19 to 28 in copper, TiN and AuAl₂, and in an earlier test by 38 in VN."}, "notes": ["The spectrum is that of independent particles, without local fields or spin–orbit coupling. The free electrons' damping isn't calculated, but taken as 0.1 eV. The transitions between bands are smeared by 0.1 eV, and their lifetimes, which would smooth peaks and dips, are left out.", "A reflectance is a flat surface's at normal incidence, and the colour is that of its mirror reflection in daylight. They and ε are means over polarisations. The film is free-standing and has that mean ε, and the sunlight is AM1.5G. The sphere is far smaller than the wavelength, and a value for a range is a mean over photon energy. The dip is the lowest clear local minimum from 390 to 750 nm, and its place is only rough.", "The lowest plasmon is taken as the first energy at which ε₁ rises through zero with an ε₂ under 2, or under 5 if that zero is sharp. The strongest peak of energy loss can lie far higher. Over 8 eV ε₁ often grazes zero, so the plasmon can be many eV wide, and another zero could have counted. Its energy hasn't been tested against measurement."], "values": {"unscreened_plasma_energy_of_free_electrons_eV": 4.21, "least_unscreened_plasma_energy_over_polarisations_eV": 2.94, "polarisation_of_plasmon_and_onset": "across c", "lowest_plasmon_eV": 13.69, "interband_onset_eV": null, "reflectance_percent": {"450 nm": 53, "550 nm": 49, "633 nm": 46, "650 nm": 45}, "permittivity_at_633_nm": {"ε1": 8.9, "ε2": 19}, "dip_in_reflectance": {"wavelength_nm": 720, "reflectance_percent": 40}, "interband_ε2": {"0.5 eV": 33, "0.75 eV": 22, "1 eV": 23, "1.25 eV": 16, "1.5 eV": 13, "2 eV": 19, "3 eV": 20, "5 eV": 7.9}, "colour_CIELAB": {"L*": 75, "a*": 0, "b*": -4, "C*": 4}, "sunlight_absorbed_by_an_opaque_piece_percent": 47, "daylight_through_a_10_nm_film_percent": 23, "width_of_hyperbolic_range_eV": 0.0, "absorption_of_a_small_sphere_in_water_um2_per_um3": {"400 to 700 nm": 11, "700 to 1350 nm": 8.2}, "mean_interband_ε2_from_800_to_2500_nm": 20}, "structure": {"cell": {"a": 4.149, "c": 10.788}, "sites": [["Ca", "2g", 0, 0.5, 0.2477], ["Pd", "1a", 0, 0, 0], ["Zn", "1c", 0.5, 0.5, 0.5], ["Zn", "1d", 0, 0, 0.5], ["Zn", "2g", 0, 0.5, 0.8645], ["Ge", "1b", 0.5, 0.5, 0], ["Ge", "2g", 0, 0.5, 0.6388]], "relaxed_in": "r²SCAN", "starting_structure": "a calculated one from the Alexandria database"}, "ground_state": {"method": "r²SCAN", "program": "dft", "energy_above_hull_meV_per_atom": 55, "magnetic_order": "none"}, "notes_on_the_results": {"notes": ["The free electrons' plasma energy is 4.21 eV (4.7 across c and 2.9 along c). The plasmon is given for light polarised across c, where the crystal conducts best. That polarisation's ε₁ first rises through zero at 1.49 eV, but with an ε₂ of 8.6 that is too damped to count as a plasmon. The lowest zero that is sharp, or has little loss, is the plasmon at 13.69 eV.", "Up to 8 eV, the mean ε₂ of the transitions between bands has a local peak of 22 at 2.9 eV. For light polarised across c, the ε₂ of the transitions between bands is already over 1 at 0.3 eV, the lowest energy that is looked at, so no onset is given. A clear window, in which it stays under 1 just above the plasmon, is looked for only where the plasmon lies under 5 eV.", "At 633 nm, by axis, ε is 8.7 + 13i across c and 9.3 + 31i along c. Depending on the polarisation, it reflects 40% across c and 57% along c, a contrast of 17 points.", "Between 0.5 and 5 eV, a small sphere of it in water absorbs with its most prominent peak at 1.44 eV, where its cross-section for each volume is 13 μm² per μm³ and ε is −1.9 + 8.8i for the polarisation that absorbs most. By 5 eV that cross-section has risen further, to 67. The sphere's plasmon needs ε₁ near −3.5 and a small ε₂.", "From 0.49 eV to 1.49 eV, ε₁ is negative for one polarisation and positive for another, and that is the widest of several such stretches. But to count as hyperbolic it has to be larger in size than ε₂ in both, and no such range is 0.05 eV wide. Within that stretch it comes nearest at 0.81 eV, where ε is −25 + 21i across c and 17 + 32i along c."]}, "run_times": {"this_property": ["r²SCAN single point with independent-particle optics (10 atoms, 324 k-points, 162-point k-mesh for the optics, 136 bands, k·p interpolation between the k-points): 1.8 min on 4 vCPUs (AMD EPYC)."]}}